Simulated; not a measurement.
{"material": "perovskite BaZrO₃ with 1 Ga for Zr and 1 Nb for Zr in 8 formula units, in the lowest arrangement found, stress-free", "wanted": "its permittivity, soft modes and gap, as a capacitor's dielectric", "series": ["perovskite BaMO₃ with 1 Ga for M and 1 Nb for M in 8 formula units, in the lowest arrangement found, stress-free: M changes", "perovskite BaZrO₃ with 1 M for Zr and 1 Nb for Zr in 8 formula units, in the lowest arrangement found, stress-free: M changes", "perovskite BaZrO₃ with 1 Ga for Zr and 1 M for Zr in 8 formula units, in the lowest arrangement found, stress-free: M changes", "perovskite BaZrO₃ with 1 Ga for Zr in 8 formula units, made neutral, in the lowest arrangement found, stress-free: what makes it neutral changes", "perovskite AZrO₃ with 1 Ga for Zr and 1 Nb for Zr in 8 formula units, in the lowest arrangement found, stress-free: A changes"], "method": "Plane-wave PAW DFT in VASP 6.6.1 (a patched build, r10 and r13), at 0 K and without spin, in a neutral periodic cell, Ba₈Zr₆GaNbO₂₄. It has a cutoff of 600 eV, mostly the GW potentials, a correction for Pulay stress, and 8 k-points, moved a quarter of a step off Γ. The learned potential PET-MAD relaxed all 3 distinct arrangements of the added and missing atoms. It then searched for distortions from 40 shaken starts, and PBEsol relaxed its lowest 3 minima and went on from the lowest. As the cell repeats, its added Nb and Ga atoms form endless rows of sites under 4 Å apart. Each functional relaxed the atoms and the lattice itself, and went on downhill wherever a vibration at Γ was unstable, alone or with a strain, whose stiffness was taken from the learned potential. So only distortions with this cell's period were tried. Force constants are by central differences: along all 117 directions in PBEsol, and along the soft and polar ones (22 in r²SCAN+rVV10 and 21 in the LDA) in the others, with PBEsol's between the rest. Optical permittivities and Born charges are by perturbation theory, which VASP doesn't have for meta-GGAs. So each permittivity that is labelled r²SCAN+rVV10 has that functional's structure and forces, but PBEsol's optical part and Born charges on that structure. For fields of 1 MV/cm, the atoms are relaxed at fixed strain under the field's forces on their zero-field Born charges, with the symmetry that the field leaves. Gaps are on a finer mesh through Γ. A hybrid's is for the r²SCAN+rVV10 structure, as PBEsol's gap there plus the hybrid's change from it on a coarse mesh. The dielectric-dependent hybrid is PBE0 with its share of exact exchange set to 1 over PBEsol's mean optical permittivity there. In r²SCAN+rVV10 the force on an atom of Ga has a numerical ripple as it crosses the real-space grid. That was measured by sliding the whole crystal rigidly, at one k-point, and taken off the force constants, though some of it remains in the structure and in the values in a field. In the LDA the force constants and the relaxations in a field have a real-space grid twice as fine as the structure's, since the force on Zr is sensitive to it.", "definitions": "Permittivities are relative and at fixed strain, for one domain with classical ions at 0 K, and have no part from moving walls, hopping defects or carriers. a, b and c are the conventional axes of the ideal perovskite structure, as this cell deforms them. Where it shears them, values along a, b and c are along the three perpendicular directions that lie nearest to them. A mean is a third of the trace. A numerical range is for every force constant being 0.1 eV/Å² stiffer or softer, and a permittivity is given as over a value where a direction that carries a dipole is too flat to resolve. The permittivity between two fields is the change in electric displacement over the change in field, each applied to the relaxed cell. An axis's soft mode is the lowest transverse vibration that gives at least a tenth of the ions' permittivity along it, or else the one that gives most. Where several give about a tenth, a slight change in the forces can change which that is. A negative frequency is an imaginary one. A polar distortion is one that allows a polarisation which the ions on their ideal sites wouldn't, and may be only a dopant's off-centring. Shifts are from the nearest ideal sites, less the anions' mean shift. Their polarisation has no part from the electrons, and includes that of the atoms that move around a dopant or vacancy, which isn't ferroelectricity. Space groups hold within 0.012 Å, and coordinations are Hoppe's effective ones. A cell's framework is the bonds of the cations on Zr's sites, up to 1.3 times each one's mean length. The cell counts as its phase while it keeps most of the ideal framework's bonds, gains few others, and keeps roughly its shape, so it may be tilted, distorted, or rebuilt around a dopant.", "known_errors": ["Against measurements, where the first method is judged by marks that were set beforehand. In these checks alone, a cell with any polar distortion counts as having a 1/ε of 0, since none of the measured crystals is ferroelectric.", "1/ε of zirconates, hafnates, scandates and like perovskites at room temperature, in r²SCAN+rVV10, PBEsol and the LDA: 22 values are off by a mean 10%, 13% and 11%, or with signs −2.5%, −8% and −2.3% (mark 20%). That passes.", "1/ε between undoped oxides or their axes, in r²SCAN+rVV10, PBEsol and the LDA: 20 changes are off by 23%, 24% and 26% of their mean size (mark 50%); the sign is right in 20, 20 and 20 of 20 (mark 80%). That passes. Scored again afterwards, with each polar cell's own permittivity: 20 changes are off by 24%, 26% and 26% of their mean size; the sign is right in 20, 19 and 20 of 20.", "1/ε with doping or alloying, in rutile, perovskites and MgO, where Al in rutile has only a sign, in r²SCAN+rVV10, PBEsol and the LDA: 7 changes are off by 132%, 122% and 136% of their mean size (mark 50%); the sign is right in 8, 5 and 7 of 10 (mark 80%). That misses. Scored again afterwards, with each polar cell's own permittivity: 7 changes are off by 62%, 72% and 63% of their mean size; the sign is right in 8, 6 and 7 of 10.", "The permittivity in a field has no check against measurements for such oxides.", "Undoped oxides' soft modes at room temperature, in r²SCAN+rVV10, PBEsol and the LDA: 11 values are off by a mean 17%, 27% and 15%, or with signs −14%, −27% and −9% (mark 15%). That misses.", "Undoped oxides' lattice constants at room temperature, in r²SCAN+rVV10, PBEsol and the LDA: 12 values are off by a mean 0.2%, 0.3% and 1.2%, or with signs −0.2%, −0.3% and −1.2% (mark 0.5%). That passes.", "Undoped oxides' optical permittivity, which for the first method is PBEsol's on its structure, in r²SCAN+rVV10, PBEsol and the LDA: 7 values are off by a mean 15%, 16% and 15%, or with signs 15%, 16% and 15% (mark 10%). That misses.", "Undoped oxides' gaps, mostly optical ones, in HSE06, the dielectric-dependent hybrid, r²SCAN+rVV10, PBEsol and the LDA: 18 values are off by a mean 8%, 6%, 29%, 42% and 40%, or with signs −2.6%, 3.0%, −29%, −42% and −40% (mark 10%); 11 changes are off by 38%, 20%, 38%, 48% and 43% of their mean size (mark 50%); the sign is right in 10, 11, 10, 9 and 10 of 11 (mark 80%). That passes.", "A ferroelectric cell's permittivity is that of one frozen domain. So a dopant or strain that makes it more polar can lower it here, and yet raise it at room temperature, by bringing the Curie point nearer. No such permittivity has a check against measurements.", "A finer k-mesh moved a soft mode's force constant by up to 0.1 eV/Å² in rutile, anatase and SrTiO₃, which is about 3% of a permittivity of 100, and 30% of one of 1,000. Equivalent axes can differ by as much. Four cases were repeated whole on finer meshes, which moved their gaps by under 1%.", "In the first 63 repeats in Quantum ESPRESSO, with other potentials, PBEsol's 1/ε differed by a median 3%. Soft crystals differed more: KTaO₃'s permittivity was about 330 here and 2,500 there, and BaO's 109 and 75.", "A doped cell is one arrangement, and not an average over them. So the arrangement, and the cell's shape, can decide the sign of a change, and of a trend with the share.", "The learned potential slightly favours polar forms. Of the first 135 cells that were searched again from another seed, two ended lower, by 1 and 4 meV per formula unit. "], "doubts": ["Some of these results are doubtful; see the notes after them."], "static_permittivity_along_a_b_c": {"r²SCAN+rVV10": [54.1, 103, 54.1], "PBEsol": [60.9, 116, 60.9], "LDA": [50.7, 65.4, 50.7]}, "mean_static_permittivity": {"r²SCAN+rVV10": 70.5, "PBEsol": 79.3, "LDA": 55.6}, "principal_static_permittivities": {"r²SCAN+rVV10": [54.0, 54.1, 103], "PBEsol": [58.1, 63.2, 117], "LDA": [47.7, 53.3, 65.6]}, "optical_permittivity_along_a_b_c": {"PBEsol on the r²SCAN+rVV10 structure": [5.02, 5.01, 5.02], "PBEsol": [5.03, 5.01, 5.03], "LDA": [5.01, 5.0, 5.01]}, "along b (the most polarisable axis in PBEsol)": {"static_permittivity's_numerical_range": {"r²SCAN+rVV10": [89.6, 125], "PBEsol": [99.8, 142], "LDA": [61.5, 69.9]}, "permittivity_between_fields_of_±1_MV_per_cm": {"r²SCAN+rVV10": 78.9, "PBEsol": 76.5, "LDA": 60.3}, "polarisation_gained_in_each_field_uC_per_cm2": {"r²SCAN+rVV10": [4.97, 8.82], "PBEsol": [6.69, 6.69], "LDA": [5.25, 5.25]}, "energy_stored_in_each_field_J_per_cm3": {"r²SCAN+rVV10": [2.29, 2.29], "PBEsol": [2.91, 2.91], "LDA": [2.52, 2.52]}}, "soft_mode_along_a_b_c_per_cm": {"r²SCAN+rVV10": [110, 48, 110], "PBEsol": [103, 46, 103], "LDA": [111, 68, 111]}, "its_share_of_the_ions'_permittivity": {"r²SCAN+rVV10": [0.23, 0.63, 0.23], "PBEsol": [0.26, 0.61, 0.26], "LDA": [0.19, 0.3, 0.19]}, "the_cell's_lowest_and_highest_optical_vibration_per_cm": {"PBEsol": [42, 805]}, "gap_eV": {"r²SCAN+rVV10": 3.04, "PBEsol": 2.62, "LDA": 2.64, "HSE06": 4.06, "dielectric-dependent hybrid": 4.36}, "dielectric-dependent_hybrid's_share_of_exact_exchange": 0.199, "space_group": {"r²SCAN+rVV10": "Cm, with a polar distortion", "PBEsol": "C2/m", "LDA": "C2/m"}, "a_b_c_A": {"r²SCAN+rVV10": [4.148, 4.177, 4.148], "PBEsol": [4.136, 4.156, 4.136], "LDA": [4.105, 4.119, 4.105]}, "angles_deg": {"r²SCAN+rVV10": [90.0, 90.0, 90.0], "PBEsol": [90.0, 90.1, 90.0], "LDA": [90.0, 90.1, 90.0]}, "volume_per_formula_unit_A3": {"r²SCAN+rVV10": 71.85, "PBEsol": 71.09, "LDA": 69.41}, "mean_polar_shift_of_Zr_along_a_b_c_A": {"r²SCAN+rVV10": [0.0, 0.005, 0.0], "PBEsol": [0.0, 0.0, 0.0], "LDA": [0.0, 0.0, 0.0]}, "polarisation_of_the_ions'_shifts_by_formal_charges_uC_per_cm2": {"r²SCAN+rVV10": 1.3, "PBEsol": 0.0, "LDA": 0.0}, "mean_angle_at_the_anions_that_join_octahedra_deg": {"r²SCAN+rVV10": 179.3, "PBEsol": 173.8, "LDA": 172.6}, "saddles_that_it_left": {"r²SCAN+rVV10": ["C2/m, with a vibration of 46i per cm, for a gain of 0.00 meV per formula unit"]}, "what_explains_them_in_r²SCAN+rVV10": {"by_element": {"Ba": {"mean_bond_A": 2.937, "shortest_bond_A": 2.876, "coordination": 11.9, "largest_shift_A": 0.08, "mean_PBEsol_born_charge_along_a_b_c_e": [2.75, 2.77, 2.75]}, "Zr": {"mean_bond_A": 2.09, "shortest_bond_A": 2.059, "coordination": 6.0, "largest_shift_A": 0.01, "mean_PBEsol_born_charge_along_a_b_c_e": [6.14, 6.13, 6.14]}, "Nb": {"mean_bond_A": 2.002, "shortest_bond_A": 1.964, "coordination": 6.0, "largest_shift_A": 0.01, "mean_PBEsol_born_charge_along_a_b_c_e": [7.35, 6.63, 7.35]}, "Ga": {"mean_bond_A": 2.05, "shortest_bond_A": 2.017, "coordination": 5.7, "largest_shift_A": 0.06, "mean_PBEsol_born_charge_along_a_b_c_e": [3.94, 4.29, 3.94]}, "O": {"largest_shift_A": 0.12, "mean_PBEsol_born_charge_along_a_b_c_e": [-2.92, -2.91, -2.92]}}, "framework's_bonds": {"ideal": 48, "lost": 0, "new": 0}, "valence_edge": {"over_the_mean_potential_at_the_oxygen_cores_eV": 121.92, "elements'_shares": {"O": 0.99}}, "conduction_edge": {"over_the_mean_potential_at_the_oxygen_cores_eV": 124.96, "elements'_shares": {"Nb": 0.52, "Zr": 0.36, "O": 0.1}}}, "changes": {"from": "perovskite BaZrO₃, stress-free", "1000 over the mean static permittivity": {"r²SCAN+rVV10": -6.4, "PBEsol": -5.4, "LDA": -2.5, "methods_agree_on_the_sign": "yes"}, "the permittivity between fields of ±1 MV/cm along the most polarisable axis": {"r²SCAN+rVV10": 30.5, "PBEsol": 20.3, "LDA": 10.5, "methods_agree_on_the_sign": "yes"}, "the gap, in eV": {"r²SCAN+rVV10": -0.7, "PBEsol": -0.63, "LDA": -0.64, "HSE06": -0.69, "dielectric-dependent hybrid": -0.71, "methods_agree_on_the_sign": "yes"}}, "r²SCAN+rVV10_structure": {"cell_A": [[8.296, 0.0, 0.0], [0.0, 8.353, 0.0], [0.0, 0.0, 8.296]], "fractional_positions": {"Ba": "0.0038 0.9944 0.9962; 0.0038 0.9944 0.5038; 0.0045 0.5067 0.9955; 0.0045 0.5067 0.5046; 0.4962 0.9944 0.9962; 0.4962 0.9943 0.5038; 0.4954 0.5067 0.9955; 0.4955 0.5067 0.5045", "Zr": "0.2500 0.2500 0.2500; 0.2500 0.7502 0.2500; 0.7500 0.2504 0.2500; 0.7500 0.2500 0.7500; 0.7500 0.7500 0.2500; 0.7500 0.7502 0.7500", "Nb": "0.2500 0.2503 0.7500", "Ga": "0.2500 0.7564 0.7500", "O": "0.2500 0.2489 0.9923; 0.0017 0.2489 0.2500; 0.2509 0.0005 0.2498; 0.2500 0.2485 0.5077; 0.0077 0.2489 0.7500; 0.2498 0.0090 0.7502; 0.2500 0.7498 0.9931; 0.0007 0.7508 0.2500; 0.2491 0.4993 0.2502; 0.2500 0.7502 0.5069; 0.0069 0.7498 0.7500; 0.2502 0.4855 0.7498; 0.7500 0.2489 0.9983; 0.4982 0.2510 0.2500; 0.7490 0.9998 0.2510; 0.7500 0.2510 0.5018; 0.4923 0.2485 0.7500; 0.7502 0.0005 0.7491; 0.7500 0.7508 0.9993; 0.4993 0.7489 0.2500; 0.7510 0.5004 0.2490; 0.7500 0.7489 0.5007; 0.4931 0.7502 0.7500; 0.7498 0.4993 0.7509"}}, "notes_on_the_results": {"doubts": ["The cell has a polar distortion in r²SCAN+rVV10 but not in PBEsol and the LDA, so their static permittivities lie on opposite sides of a polar instability.", "In r²SCAN+rVV10 a field of 1 MV/cm seems to switch the cell to another polarisation or form, which may even lie slightly lower, so the permittivity between the fields includes that jump, and may not be reversible.", "In r²SCAN+rVV10 the cell is polar, so its permittivity may be a frozen ferroelectric's, and far from that at room temperature.", "In r²SCAN+rVV10 a vibration is so flat that the space group, and the directions of any tilts or polarisation, aren't settled."]}, "run_times": ["a search with the learned potential PET-MAD (40 atoms): 287 s on 16 vCPUs (AMD EPYC).", "PBEsol relaxation in VASP, 4 runs (40 atoms): 462 to 669 s each on 32 vCPUs (AMD EPYC, Intel Xeon).", "PBEsol forces on displaced atoms in VASP, 5 runs (40 atoms): 1,224 to 3,117 s each on 32 vCPUs (AMD EPYC, Intel Xeon).", "r²SCAN+rVV10 relaxation in VASP, 5 runs (40 atoms): 1,464 to 2,650 s each on 32 vCPUs (AMD EPYC, Intel Xeon).", "PBEsol permittivity and Born charges by perturbation theory in VASP, 2 runs (40 atoms): 1,554 to 1,608 s each on 32 vCPUs (AMD EPYC, Intel Xeon).", "r²SCAN+rVV10 forces on displaced atoms in VASP, 11 runs (40 atoms): 1,094 to 2,389 s each on 32 vCPUs (AMD EPYC, Intel Xeon).", "r²SCAN+rVV10 forces on a crystal that slides across the grid in VASP, 3 runs (40 atoms): 349 to 2,200 s each on 16 vCPUs (Intel Xeon).", "LDA relaxation in VASP (40 atoms): 480 s on 32 vCPUs (AMD EPYC).", "LDA forces on displaced atoms in VASP, 6 runs (40 atoms): 176 to 2,562 s each on 32 vCPUs (AMD EPYC, Intel Xeon).", "r²SCAN+rVV10 relaxation under constant forces in VASP, 5 runs (40 atoms): 1,802 to 3,065 s each on 32 vCPUs (AMD EPYC, Intel Xeon).", "r²SCAN+rVV10 levels on a fine mesh in VASP (40 atoms): 950 s on 32 vCPUs (Intel Xeon).", "PBEsol relaxation under constant forces in VASP (40 atoms): 799 s on 32 vCPUs (Intel Xeon).", "PBEsol levels on a fine mesh in VASP, 2 runs (40 atoms): 801 to 883 s each on 32 vCPUs (AMD EPYC).", "LDA permittivity and Born charges by perturbation theory in VASP (40 atoms): 1,628 s on 32 vCPUs (Intel Xeon).", "LDA relaxation under constant forces in VASP (40 atoms): 554 s on 32 vCPUs (Intel Xeon).", "LDA levels on a fine mesh in VASP (40 atoms): 456 s on 32 vCPUs (Intel Xeon).", "HSE06 single point in VASP (40 atoms): 1,542 s on 32 vCPUs (AMD EPYC).", "dielectric-dependent hybrid single point in VASP (40 atoms): 963 s on 32 vCPUs (Intel Xeon)."]}